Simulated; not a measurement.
{"film": "amorphous Na₂Si₂O₅", "guest": "Hf", "method": "Plane-wave PAW DFT in our DFT code, at Γ, in fixed periodic cells with one added atom of the guest. Many starts were proposed by a learned potential, and r²SCAN found every structure here, with a cutoff of 330 eV, coarse grids and a held total spin. Energies are single points at those structures, with a free spin and the program's search for lower electronic states, in r²SCAN, r²SCAN+rVV10 and PBEsol at 570 eV, and in HSE06 and DD-PBE0 at 510 eV. (The cutoffs are smooth, and the program's warnings quote their upper ends, 10% higher.) Another method may prefer another site, spin or path than r²SCAN's. DD-PBE0 is PBE0 with 1/ε∞ of exact exchange, here 0.44. A full shell with a wide gap was tested for a magnetic state only in r²SCAN. There is no spin–orbit coupling, and no thermal or zero-point term. A cell's highest filled and lowest empty Kohn–Sham levels are given where they lie at the guest, shifted for its images, which can put them outside the gap.", "cells": "The film is modelled by 6 periodic cells, with no surface, which were chosen from 8 for a low energy, a wide gap and few dangling bonds. First the learned potential PET-MAD-S 1.6 quenched them from the melt at a median rate of about 70 K/ps, with springs to keep hot anions from pairing. r²SCAN, in an earlier build of our DFT code, then aged each by keeping whichever of over 100 local disturbances lowered it, and r²SCAN+rVV10 relaxed it to zero stress. This record uses 2 of them.", "check_against_measurements": "We found no measured energy of solution or charge level to check these against. Ten ions' bonds in silica, two silicate glasses and As₂Se₃ were a mean of 3.7% from those in X-ray absorption, and mostly too long, which missed our mark of 3%. The measured ions have compensating charges nearby, which these lack, and six are in a glass of another composition.", "known_errors": "Cells scatter by a median 0.14 eV, and in 10 trials another seed's first search moved the stablest energy by a mean of 0.15 eV (each about 6% of a typical one), and at worst by 0.65 eV. In cells four times as large, 9 energies at charge +1 moved by a mean of 0.02 eV (about 1%), 16 at +2 by 0.10 eV (2%), and 10 at higher charges by 0.25 eV (5%), and at worst by 0.53 eV. About a tenth of charged sites have a potential that is centred away from the guest, and can be further off. VASP's r²SCAN, at the same structures, differed from 21 energies of solution by a mean of 0.04 eV (1.5%). A search twice as hard found a site over 0.1 eV lower for 16 of 81 charges, and ended that much higher for 3. Real films have rarer and deeper sites, and other defects, than a few small cells do, and their density may differ.", "film_alone": {"atoms_in_a_cell": {"Na": 24, "O": 60, "Si": 24}, "density_g_per_cm3": 2.49, "r²SCAN_permittivity_at_Γ_as_a_median_of_three_cells": {"static": 5.92, "optical": 2.27}, "gap_at_Γ_eV": {"r²SCAN": 4.28, "r²SCAN+rVV10": 4.16, "PBEsol": 3.69, "HSE06": 5.36, "DD-PBE0": 8.0}}, "definitions": "An energy of solution is that of moving one atom from its own crystal (hcp Hf, relaxed in each semilocal method on a dense mesh), or from the vacuum, to the lowest site found in a cell. Any electrons go to or from the middle of that method's gap. A real contact sets another Fermi level, and each eV higher adds the charge × 1 eV, so a negative energy needn't mean that the metal dissolves. A charge is the whole cell's, and needn't be the guest's oxidation state. Its images are corrected by Kumagai and Oba's scheme. Charges from 0 to +3 were tried. A learned potential relaxed over 100 starts in a cell, in its voids and its bonds, and at each charge r²SCAN relaxed the lowest few and some others. In cell 1 r²SCAN also started from low sites found there for Ru, Ir and Au. In cell 2 r²SCAN also started from low sites found there for Mn, Ta and W. The guest replaces no atom, so a slow reaction with the film could end lower. A charge has values only if r²SCAN leaves no loose electron, hole or spin in the film in at least half of the cells, though the film's own bonds may take up or give a pair of electrons. A level under 0 or over the gap lies in a band. Two of the film's atoms count as bonded up to 0.33 Å over their covalent radii's sum, unless both are Si, Ge, B or P and they share two or more N, O or C neighbours. A bond is listed as broken or made only if their distance also changes by over 0.5 Å, and a metal's contacts with metals, Si or Ge aren't listed.", "references'_moments_μB": {"the_free_atom": 2.0}, "methods_agree_on": {"the_stablest_charge": false, "the_sign_from_its_crystal": true, "the_sign_from_the_free_atom": true}, "charges_with_no_value": {"+1": "In r²SCAN an electron lies in the film, away from the guest, in most or all of the cells."}, "doubts": ["The cells are too small for a higher charge, which may be stabler.", "Some of these results are doubtful; see the notes after them."], "notes_on_the_results": {"doubts": ["At charge 0 in cell 2, in r²SCAN, r²SCAN+rVV10, PBEsol, HSE06 and DD-PBE0, an electron lies in the film, away from the guest.", "At charge 0 in cell 2, the program questions the state or energy in HSE06 and DD-PBE0 (gap_may_close).", "At charge 0, the cells' sites rank quite differently in DD-PBE0 than in r²SCAN, so the mean there is probably too high, and its levels unsure.", "At charge +3 in cell 2, in r²SCAN, r²SCAN+rVV10, PBEsol, HSE06 and DD-PBE0, much of the spin lies in the film, away from the guest."]}, "run_times": ["relaxations with a learned potential, and not DFT, 16 runs (109 atoms): 8 to 53 s each on one shared H100.", "relaxations at each charge, in r²SCAN at the searches' cutoff, in our DFT code, 2 runs (109 atoms): 145 to 164 s each on one H100.", "relaxations at each charge, in r²SCAN at the searches' cutoff, in our DFT code, 7 runs (109 atoms): 355 to 1,464 s each on 4 vCPUs (AMD EPYC 9755).", "relaxations of the film with the guest taken out, in r²SCAN at the searches' cutoff, in our DFT code, 3 runs (108 atoms): 274 to 1,002 s each on 4 vCPUs (AMD EPYC 9755).", "single points in r²SCAN, with the search for lower states, in our DFT code, 3 runs (108 atoms): 130 to 170 s each on 8 vCPUs (AMD EPYC 9755).", "single points in r²SCAN, then r²SCAN+rVV10, then PBEsol, with the search for lower states, in our DFT code, 8 runs (108 to 109 atoms): 43 to 348 s each on 8 vCPUs (AMD EPYC, AMD EPYC 9755).", "single points in HSE06, then DD-PBE0, with the search for lower states, in our DFT code, 2 runs (108 atoms): 13 to 14 s each on one H200.", "single points in HSE06, then DD-PBE0, with the search for lower states, in our DFT code, 6 runs (109 atoms): 23 to 32 s each on one H100.", "the free atom in r²SCAN, in our DFT code (1 atoms): 132 s on 8 vCPUs (AMD EPYC).", "the free atom in r²SCAN+rVV10, in our DFT code (1 atoms): 177 s on 8 vCPUs (AMD EPYC).", "the free atom in PBEsol, in our DFT code (1 atoms): 54 s on 8 vCPUs (AMD EPYC).", "the free atom in HSE06, in our DFT code (1 atoms): 108 s on 8 vCPUs (AMD EPYC).", "the free atom in DD-PBE0, in our DFT code (1 atoms): 231 s on 8 vCPUs (AMD EPYC 9755).", "the guest's own crystal, relaxed in r²SCAN, in our DFT code (2 atoms): 23 s on 8 vCPUs (AMD EPYC).", "the guest's own crystal, relaxed in r²SCAN+rVV10, in our DFT code (2 atoms): 26 s on 8 vCPUs (AMD EPYC).", "the guest's own crystal, relaxed in PBEsol, in our DFT code (2 atoms): 13 s on 8 vCPUs (AMD EPYC)."]}